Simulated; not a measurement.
{"formula": "Zn2SiO4", "space_group": "R-3", "property": "relaxed structure and ground state", "method": {"name": "vdW-DF-cx", "program": "VASP 6.6.1", "in_general": "The crystal is relaxed with density functional theory in VASP, a plane-wave PAW code, using vdW-DF-cx, a nonlocal van der Waals functional, with spin. DFT starts from a learned potential's guess (PET-MAD or PET-OMat) where that lies near the starting structure, and from the starting structure too where the guess goes far. A few collinear magnetic orders are tried wherever a moment survives, and the relaxation keeps the starting symmetry unless such an order lowers it. All this is at 0 K, for perfectly ordered crystals, without zero-point energy, spin–orbit coupling or a Hubbard U. VASP gives the energies, forces and stresses, and our own optimiser moves the atoms and the cell, with the stress corrected for the finite cutoff."}, "structure": {"cell": {"a": 13.984, "c": 9.314}, "sites": [["Zn", "18f", 0.0183, 0.2099, 0.0844], ["Zn", "18f", 0.0233, 0.2151, 0.4185], ["Si", "18f", 0.0164, 0.212, 0.7503], ["O", "18f", 0.0038, 0.3227, 0.7486], ["O", "18f", 0.0782, 0.2061, 0.897], ["O", "18f", 0.0833, 0.2085, 0.6062], ["O", "18f", 0.1055, 0.2159, 0.2502]], "relaxed_in": "vdW-DF-cx", "starting_structure": "a measured one from the Crystallography Open Database", "before_relaxation": {"space_group": "R-3", "cell": {"a": 13.948, "c": 9.315}, "sites": [["Zn", "18f", 0.0174, 0.2091, 0.0846], ["Zn", "18f", 0.0231, 0.215, 0.4186], ["Si", "18f", 0.0161, 0.2116, 0.7506], ["O", "18f", 0.0042, 0.322, 0.751], ["O", "18f", 0.0773, 0.2056, 0.8964], ["O", "18f", 0.0836, 0.2092, 0.6074], ["O", "18f", 0.106, 0.2164, 0.2505]]}}, "values": {"volume_Å3_per_atom": 12.52, "density_g_per_cm3": 4.22, "formation_energy_eV_per_atom": -2.098, "band_gap_eV": 2.91, "least_direct_gap_eV": 2.91, "magnetic_order": "none"}, "measured": ["Measured at an unlisted temperature: a = 13.948 Å and c = 9.315 Å (Klaska et al., Acta Crystallographica B, 1978; COD 9007627). The relaxed volume is 0.5% larger. In the measured cell, the relaxed fractional coordinates put every atom within 0.03 Å of its measured place."], "notes_on_the_results": {"notes": ["Relaxed Zn₂SiO₄: space group R-3, 42 atoms in the primitive cell, 12.52 Å³ per atom, 4.22 g/cm³", "Neighbours: Zn1 and Zn2 have 4 O at 1.94 to 1.98 Å [ZnO₄ tetrahedron, angles 103 to 117°]. Si has 4 O (2 at 1.64 and 2 at 1.65 Å) [SiO₄ tetrahedron]. O1, O2, O3 and O4 have 1 Si at 1.64 to 1.65 Å and 2 Zn at 1.94 to 1.98 Å. The shortest Zn–Si distance is 3.09 Å and Zn–Zn 3.11 Å.", "Formation energy: −2.098 eV per atom, from hcp Zn (space group P6_3/mmc), Si (space group Fd-3m) and O₂ molecules.", "Magnetism: no moments survive from a start with parallel spins.", "Band gap (vdW-DF-cx): 2.91 eV, direct, at Γ."]}, "run_times": {"this_calculation": ["The learned potential PET-MAD, first guess at the structure, which DFT may not use (42 atoms): 16 s on 4 vCPUs (AMD EPYC).", "VASP, vdW-DF-cx single point, 2 runs (42 atoms): 4.7 min (3×3×3 k-mesh, spin-polarised, light settings) and 5.8 min (54 k-points) on 32 vCPUs.", "The learned potential PET-OMat, finite-difference Hessian to precondition DFT's relaxation (42 atoms): 14 s on 4 vCPUs (AMD EPYC).", "VASP, vdW-DF-cx relaxation (42 atoms, 3×3×3 k-mesh, 3 steps): 9.7 min on 32 vCPUs (AMD EPYC).", "VASP, vdW-DF-cx single point with band energies (42 atoms, 3×3×3 k-mesh, bands at 50 k-points): 9.8 min on 32 vCPUs (AMD EPYC).", "Together these used 16 vCPU-hours."]}}